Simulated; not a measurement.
{"formula": "BaSn2Sb2", "space_group": "I4/mmm", "property": "Mössbauer parameters", "of": {"nucleus": "121Sb"}, "method": {"name": "r²SCAN+rVV10", "program": "dft", "known_error": "In our tests its isomer shifts missed 16 measured ones by 0.5 mm/s on average, and its quadrupole couplings missed 83 measured ones of various elements, three of them Sb's, by 10% in the median."}, "notes": ["The parameters are for atoms at rest. Velocities are for the γ ray of 37.13 keV. The coupling is eQVzz, for the ground level's tabulated quadrupole moment Q of −543 mb (Stone, IAEA, INDC(NDS)-0833, 2021).", "The isomer shift is against InSb, from the density at the nucleus by a straight line that is fitted to the measured shifts of 16 sites. In our tests that line put InSb itself at +0.47 mm/s, and not at zero. How well it ranks similar crystals hasn't been tested.", "Spin–orbit coupling is left out, which can move the gradients at and beside Sn and Sb. In our tests it moved some heavy elements' by next to nothing, and Bi's in Bi₂Se₃ by over half."], "caution": "The crystal's structure or ground state is in some doubt; see the notes after the results.", "values": {"sites": {"Sb": {"isomer_shift_mm_per_s": -1.18, "quadrupole_coupling_mm_per_s": 10.44, "Vzz_1e21_V_per_m2": -23.8, "asymmetry": 0, "Vzz_axis": "along c"}}}, "structure": {"cell": {"a": 5.773, "c": 9.837}, "sites": [["Ba", "2a", 0, 0, 0], ["Sn", "4e", 0, 0, 0.3505], ["Sb", "4d", 0, 0.5, 0.25]], "relaxed_in": "r²SCAN+rVV10", "starting_structure": "a calculated one from the Alexandria database"}, "ground_state": {"method": "r²SCAN+rVV10", "program": "dft", "energy_above_hull_meV_per_atom": 91, "magnetic_order": "none"}, "notes_on_the_results": {"notes": ["By Löwdin's projections, Sb's valence shell holds 1.66 s and 3.49 p electrons, of which the p orbital along the axis of Vzz holds 1.38 electrons, and the two across it 1.05 each on average. These counts move charge from anions to cations, so they compare only between sites with like neighbours, and to about 0.03 electron. In our tests such counts followed large changes of a gradient, but not always those of about 10%. In a few test crystals an s electron was worth about −19 mm/s of shift, and a p electron +1.", "The remaining notes are on the crystal's structure and ground state.", "Another structure of this formula, one from Alexandria in space group R-3m, lies 89 meV per atom below the crystal."]}, "run_times": {"this_property": ["r²SCAN+rVV10 single point with electric field gradients (5 atoms, 2,400 k-points): 13 s on 16 vCPUs (Intel Xeon).", "r²SCAN+rVV10 single point with electric field gradients (5 atoms, 1,152 k-points): 15 s on 4 vCPUs (Intel Xeon).", "r²SCAN+rVV10 single point (5 atoms, 600 k-points): 24 s on 4 vCPUs (Intel Xeon).", "Together these used 6.1 vCPU-minutes."]}}